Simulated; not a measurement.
{"formula": "Y6Sb2Te3S", "space_group": "C2/m", "property": "optical response and colour of a metal", "method": {"name": "r²SCAN+rVV10", "program": "dft", "known_error": "In our tests on 21 metals, its reflectance near 633 nm missed the measured one by 4 percentage points in the median, but by 19 to 28 in copper, TiN and AuAl₂, and in an earlier test by 38 in VN."}, "notes": ["The spectrum is that of independent particles, without local fields or spin–orbit coupling. The free electrons' damping isn't calculated, but taken as 0.1 eV. The transitions between bands are smeared by 0.1 eV, and their lifetimes, which would smooth peaks and dips, are left out.", "A reflectance is a flat surface's at normal incidence, and the colour is that of its mirror reflection in daylight. They and ε are means over polarisations. The film is free-standing and has that mean ε, and the sunlight is AM1.5G. The sphere is far smaller than the wavelength, and a value for a range is a mean over photon energy. The dip is the lowest clear local minimum from 390 to 750 nm, and its place is only rough.", "The lowest plasmon is taken as the first energy at which ε₁ rises through zero with an ε₂ under 2, or under 5 if that zero is sharp. The strongest peak of energy loss can lie far higher. Over 8 eV ε₁ often grazes zero, so the plasmon can be many eV wide, and another zero could have counted. Its energy hasn't been tested against measurement."], "values": {"unscreened_plasma_energy_of_free_electrons_eV": 2.46, "least_unscreened_plasma_energy_over_polarisations_eV": 1.8, "polarisation_of_plasmon_and_onset": "in the direction in which the crystal conducts best", "lowest_plasmon_eV": 15.74, "interband_onset_eV": null, "reflectance_percent": {"450 nm": 30, "550 nm": 26, "633 nm": 25, "650 nm": 25}, "permittivity_at_633_nm": {"ε1": 3.5, "ε2": 5.4}, "dip_in_reflectance": {"wavelength_nm": 630, "reflectance_percent": 25}, "interband_ε2": {"0.5 eV": 44, "0.75 eV": 31, "1 eV": 18, "1.25 eV": 12, "1.5 eV": 6.8, "2 eV": 5.4, "3 eV": 7.1, "5 eV": 9.2}, "colour_CIELAB": {"L*": 58, "a*": 1, "b*": -6, "C*": 6}, "sunlight_absorbed_by_an_opaque_piece_percent": 58, "daylight_through_a_10_nm_film_percent": 56, "width_of_hyperbolic_range_eV": 0.0, "absorption_of_a_small_sphere_in_water_um2_per_um3": {"400 to 700 nm": 15, "700 to 1350 nm": 15}, "mean_interband_ε2_from_800_to_2500_nm": 20}, "structure": {"cell": {"a": 18.797, "b": 4.261, "c": 8.612, "beta": 103.99}, "sites": [["Y", "4i", 0.149, 0, 0.5786], ["Y", "4i", 0.167, 0, 0.0764], ["Y", "4i", 0.4998, 0, 0.2859], ["Sb", "4i", 0.334, 0, 0.1693], ["Te", "2a", 0, 0, 0], ["Te", "4i", 0.3292, 0, 0.6633], ["S", "2c", 0, 0, 0.5]], "relaxed_in": "r²SCAN+rVV10", "starting_structure": "a calculated one from the Alexandria database"}, "ground_state": {"method": "r²SCAN+rVV10", "program": "dft", "energy_above_hull_meV_per_atom": 34, "magnetic_order": "none"}, "notes_on_the_results": {"notes": ["The free electrons' plasma energy is 2.46 eV (3.1 along b, 2.2 at 3° from c and 1.8 nearly perpendicular to the bc plane). The plasmon is given for light polarised in the direction in which the crystal conducts best. That polarisation's ε₁ first rises through zero at 1.65 eV, but with an ε₂ of 4.1 that is too damped to count as a plasmon. With such a loss a zero counts only if its width is under a fifth of its energy, and this one's width is 0.54 eV. The lowest zero that is sharp, or has little loss, is the plasmon at 15.74 eV.", "Up to 8 eV, the mean ε₂ of the transitions between bands has a local peak of 9.3 at 5.1 eV. For light polarised in the direction in which the crystal conducts best, the ε₂ of the transitions between bands is already over 1 at 0.3 eV, the lowest energy that is looked at, so no onset is given. A clear window, in which it stays under 1 just above the plasmon, is looked for only where the plasmon lies under 5 eV.", "At 633 nm, depending on the polarisation, the reflectance runs from 21 to 30%, a contrast of 9 points.", "Between 0.5 and 5 eV, a small sphere of it in water absorbs with its most prominent peak at 1.53 eV, where its cross-section for each volume is 26 μm² per μm³ and ε is −1.9 + 4.6i for the polarisation that absorbs most. By 5 eV that cross-section has risen further, to 41. The sphere's plasmon needs ε₁ near −3.5 and a small ε₂.", "From 0.3 eV, the lowest energy that is looked at, to 1.24 eV, ε₁ is negative for one polarisation and positive for another, and that is the widest of several such stretches. But to count as hyperbolic it has to be larger in size than ε₂ in both, and no such range is 0.05 eV wide. Within that stretch it comes nearest at 0.56 eV, where ε is −59 + 42i along b and 26 + 40i perpendicular to the bc plane."]}, "run_times": {"this_property": ["r²SCAN+rVV10 single point with independent-particle optics (12 atoms, 200 k-points, 100-point k-mesh for the optics, 198 bands, k·p interpolation between the k-points): 2.0 min on 16 vCPUs (Intel Xeon)."]}}